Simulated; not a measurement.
{"formula": "Rb2WCl4F2", "space_group": "C2/m", "property": "electric field gradients and quadrupole couplings", "method": {"name": "r²SCAN+U+rVV10 (U = 3 eV on W)", "program": "dft", "known_error": "In our tests on 74 crystals, none a known magnet or with a U, 83 quadrupole couplings lay typically 10% from the measured ones, but small ones can be far off, and in four salts with nearly degenerate d orbitals Fe's Mössbauer splittings were mostly 1.6 to 3 times too large."}, "notes": ["The gradients are for atoms at rest. Vzz is the tensor's principal value of largest size. A coupling is the size of eQVzz/h, for the isotope's tabulated quadrupole moment Q (Stone, IAEA, INDC(NDS)-0833, 2021).", "Spin–orbit coupling is left out, which can move the gradients at and beside W. In our tests it moved some heavy elements' by next to nothing, and Bi's in Bi₂Se₃ by over half.", "We haven't compared a gradient at W with measurement, so the known error doesn't cover it.", "The gradients are those of the magnetic state, whose order, uneven filling of the orbitals or slight distortion can give a site a gradient or an asymmetry that the structure's symmetry forbids. Where it makes a site's atoms differ, the largest is given. An NQR line leaves out the hyperfine field of that order, which would split it.", "The remaining notes are on the crystal's structure and ground state.", "The magnetic orders were compared without spin–orbit coupling, which is strong on W, and can change which is lowest.", "r²SCAN+U+rVV10 can choose the wrong magnetic order, or give one to a crystal that really has none."], "caution": "Some of these results are doubtful; see the notes after them.", "structure": {"cell": {"a": 11.199, "b": 6.986, "c": 5.584, "beta": 101}, "sites": [["Rb", "4i", 0.3337, 0, 0.6771], ["W", "2a", 0, 0, 0], ["Cl", "8j", 0.0976, 0.2454, 0.8016], ["F", "4i", 0.1388, 0, 0.2683]], "relaxed_in": "r²SCAN+U+rVV10 (U = 3 eV on W)", "starting_structure": "a calculated one from the Alexandria database"}, "values": {"sites": {"Rb": {"Vzz_1e21_V_per_m2": 2.43, "asymmetry": 0.92, "isotope": "87Rb", "quadrupole_coupling_size_MHz": 7.85, "highest_NQR_line_MHz": 4.45}, "W": {"Vzz_1e21_V_per_m2": 33.8, "asymmetry": 0.24}, "Cl": {"Vzz_1e21_V_per_m2": 12.7, "asymmetry": 0.09, "Vzz_axis": "towards a neighbouring W", "isotope": "35Cl", "quadrupole_coupling_size_MHz": 25.0, "highest_NQR_line_MHz": 12.5}, "F": {"Vzz_1e21_V_per_m2": 7.53, "asymmetry": 0.75}}}, "ground_state": {"method": "r²SCAN+U+rVV10", "program": "dft", "energy_above_hull_meV_per_atom": 6, "magnetic_order": "antiferromagnetic"}, "notes_on_the_results": {"notes": ["Among the atoms of Cl, Vzz lies along 2 different directions.", "By Löwdin's projections, Cl's p orbital along the axis of Vzz holds 1.70 electrons, and the two across it 1.92 each on average. These counts move charge from anions to cations, so they compare only between sites with like neighbours, and to about 0.03 electron. In our tests such counts followed large changes of a gradient, but not always those of about 10%.", "Where the asymmetry is near 1, Vzz's sign and axis say little.", "The remaining notes are on the crystal's structure and ground state.", "The electrons with a U may settle in several states, and this is the lowest that a search found in this cell.", "The gap in r²SCAN+U+rVV10 may be too narrow, but a U on Mo or W can also open a gap in a crystal that is really a metal."]}, "run_times": {"this_property": ["r²SCAN+U+rVV10 single point with electric field gradients (18 atoms, 96 k-points, spin-polarised): 49 s on 16 vCPUs (Intel Xeon).", "r²SCAN+U+rVV10 single point (18 atoms, 96 k-points, spin-polarised): 75 s on 16 vCPUs (Intel Xeon).", "Together these used 33 vCPU-minutes."]}}